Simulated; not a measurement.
{"formula": "Sr5MgAg2", "space_group": "I4/mcm", "property": "relaxed structure and formation energy", "method": {"name": "r²SCAN", "program": "dft", "known_error": "On alloys and other crystals with few anions or none in our tests, it missed measured formation enthalpies by 0.05 eV per atom and volumes by 1.5% on average. Its competing phases and elements may have used any of our builds. Put on one zero, their energies agreed within 0.13 meV per atom in nine of ten, but about one magnetic run in fifty ended in another state."}, "notes": ["A learned potential took the relaxation's first steps, and DFT finished it. No distortion of lower symmetry was looked for, except any that an order of spins or orbitals brings, so the crystal may be unstable against one.", "The hull is built from a list of measured and predicted phases of these elements, in the same method. Most of those were relaxed by a learned potential and then loosely by DFT, which in a few left the potential's cell as it was.", "In our tests the cohesive energies of 22 transition metals missed by 0.4 eV per atom on average, and a compound carries its elements' errors in proportion.", "The states at the Fermi level are averaged over about 0.1 eV.", "A label such as Sr1 counts that element's sites, in the structure's order.", "The formation energy is relative to fcc Sr (ferromagnetic in r²SCAN, unlike the real metal; the moments lower that metal by about 8 meV per Sr atom), hcp Mg and fcc Ag.", "Our list of phases has no other structure of this formula, so none was compared."], "values": {"formation_energy_eV_per_atom": -0.174, "energy_above_hull_meV_per_atom": 0, "cohesive_energy_eV_per_atom": 2.23, "band_gap_eV": 0.0, "states_at_fermi_level_per_eV_per_atom": 0.7, "unenhanced_sommerfeld_coefficient_mJ_per_K2_per_mol_of_atoms": 1.66, "density_g_per_cm3": 3.67, "volume_Å3_per_atom": 38.39, "magnetic_order": "none", "dimensions_of_bonding": 3, "is_polar": false, "nearest_neighbours_Å": {"Ag–Ag": 2.97, "Sr–Ag": 3.38, "Sr–Mg": 3.71}, "neighbours": {"Sr1": "4 Ag at 3.48 Å, 8 Sr at 3.95 Å and 2 Mg at 4.03 Å", "Sr2": "3 Ag (2 at 3.38 and 1 at 3.45 Å), 2 Mg at 3.71 Å and 4 Sr (2 at 3.95, 1 at 4.12 and 1 at 4.13 Å)", "Mg": "10 Sr (8 at 3.71 and 2 at 4.03 Å)", "Ag": "1 Ag at 2.97 Å and 8 Sr (4 at 3.38, 2 at 3.45 and 2 at 3.48 Å)"}, "lowest_mixture_of_other_formulas": [{"formula": "Sr5Ag2", "space_group": "C2/c", "share_of_atoms": 0.656, "formation_energy_eV_per_atom": -0.168, "structure_is_from": "Alexandria"}, {"formula": "SrMg2", "space_group": "P6_3/mmc", "share_of_atoms": 0.188, "formation_energy_eV_per_atom": -0.111, "structure_is_from": "the Materials Project"}, {"formula": "Sr3Ag2", "space_group": "R-3", "share_of_atoms": 0.156, "formation_energy_eV_per_atom": -0.236, "structure_is_from": "the Materials Project"}], "energy_above_that_mixture_meV_per_atom": -6}, "structure": {"cell": {"a": 8.728, "c": 16.123}, "sites": [["Sr", "4c", 0, 0, 0], ["Sr", "16l", 0.1668, 0.6668, 0.1387], ["Mg", "4a", 0, 0, 0.25], ["Ag", "8h", 0.3798, 0.8798, 0]], "relaxed_in": "r²SCAN", "before_relaxation": {"source": "a calculated one from the Alexandria database", "space_group": "I4/mcm", "cell": {"a": 8.745, "c": 16.059}, "sites": [["Sr", "4c", 0, 0, 0], ["Sr", "16l", 0.1664, 0.6664, 0.1399], ["Mg", "4a", 0, 0, 0.25], ["Ag", "8h", 0.3778, 0.8778, 0]]}}, "notes_on_the_results": {"notes": ["The relaxed crystal is itself among the listed phases, one from Alexandria.", "No lower state came from starting with parallel or opposed spins. The first, coarse run had moments, which died in the relaxation."]}, "run_times": {"relaxation_and_ground_state": ["The learned potential PET-MAD, first guess at the structure, which DFT may not use (16 atoms): 9 s on 4 vCPUs (AMD EPYC).", "r²SCAN single point, 3 runs (16 atoms): from 11 s (75 k-points, light settings) to 43 s (16 k-points, spin-polarised) on 4 vCPUs (AMD EPYC), summing to 70 s.", "r²SCAN single point, 7 runs (spin-polarised, light settings): from 19 s (16 atoms, 75 k-points) to 2.2 min (32 atoms, 32 k-points) on 16 vCPUs (AMD EPYC), summing to 5.3 min.", "r²SCAN relaxation, 3 runs (16 atoms): from 12 s (147 k-points, 2 steps) to 40 s (75 k-points, spin-polarised, 4 steps) on 16 vCPUs (AMD EPYC), summing to 83 s.", "r²SCAN single point with band energies (16 atoms, 75 k-points, bands at 61 k-points): 19 s on 16 vCPUs (AMD EPYC).", "Together these used 1.9 vCPU-hours."]}}